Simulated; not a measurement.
{"formula": "RhSb3", "space_group": "Im-3", "property": "each d shell's own U and V, and the gap and moments with them", "method": {"name": "linear response for U and V in r²SCAN, starting from the crystal as relaxed in r²SCAN", "program": "dft", "settings": {"element": "Rh"}, "run_in": "r²SCAN+U+V", "as_run": ["The DFT code calculated U and V by linear response in r²SCAN, without spin and with no atom moved, and repeated that until they were self-consistent."], "by_quantity": ["band gap: r²SCAN with its own U and V"], "in_general": "U, the repulsion within a d shell, and V, that with the ligands' p shells, come from their occupations' response to shifted levels, self-consistently in r²SCAN, on the ground state's structure and magnetic order. A U belongs to its functional and orbitals, here the 2+ ions'. Gaps missed measured ones by 0.4 eV on average in chlorides, bromides and chalcogenides, and 1 in oxides. MnF₂'s is over 3 eV too narrow. The DFT code calculates the states, their responses and each U and V. Our own scripts take means, gaps and orbitals' shares from its outputs, and the middle of any V that it gives only as a range.", "caveats": ["U and V are calculated, but the orbitals on which they act were chosen here partly for giving gaps nearer to some measured ones, perhaps including this crystal's."]}, "notes": ["The DFT code calculated U and V by linear response in r²SCAN, without spin and with no atom moved, and repeated that until they were self-consistent."], "structure": {"cell": {"a": 9.312}, "sites": [["Rh", "8c", 0.25, 0.25, 0.25], ["Sb", "24g", 0, 0.1543, 0.3397]], "relaxed_in": "r²SCAN", "starting_structure": "a measured one from the Crystallography Open Database"}, "values": {"mean_U_by_linear_response_in_r²SCAN_in_eV": 6.06, "mean_V_to_the_ligands_by_linear_response_in_r²SCAN_in_eV": 0.4, "band_gap_by_r²SCAN+U+V_in_eV": 0, "band_gap_by_r²SCAN+U_with_its_own_U_and_no_V_in_eV": 0, "largest_moment_of_an_atom_by_r²SCAN+U+V_in_μB": 0}, "notes_on_the_results": {"notes": ["U: Rh 6.06 eV. V: Rh–Sb 0.40 eV at 2.63 Å.", "Raising the d levels of one Rh atom drives electrons out of its shell at 0.403 per eV with the potential held, and at 0.123 once the other electrons have responded. U is roughly the difference of those two rates' reciprocals.", "Occupations of the natural d orbitals, out of 1: Rh, 8.25 electrons, 0.93 × 3, 0.67 × 2 of each spin.", "Band gap: U and V, the same U alone and plain r²SCAN all give none.", "Within 0.3 eV of the Fermi level the states are 39% Sb p, 38% Rh d and 23% other orbitals. Here d is counted on the 2+ ions' orbitals, and the other orbitals are all the rest, such as s bands and the other cations' empty shells.", "The run has no spin, as the ground state has no moments, so its U can't open a Mott gap."]}, "run_times": {"this_calculation": ["r²SCAN+U+V self-consistent Hubbard parameters by DFPT with ground states and bands (16 atoms, 3×3×3 k-mesh, 1×1×1 q-mesh): 2.0 min on 32 vCPUs (Intel Xeon)."]}}